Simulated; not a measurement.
{"formula": "Ca2YBiO6", "space_group": "R3", "property": "phonon spectrum", "method": {"name": "harmonic phonons by finite displacements in r²SCAN", "program": "The DFT code for the forces and phonopy 4.13 for the interpolation, with our own scripts for the force constants and sums", "known_error": "In our tests of r²SCAN on insulators without moments, the highest optical frequency at Γ, without any longitudinal shift, was typically 1.3% from the measured one (91 crystals) and the entropy at 298 K 1.2% (62), with nine in ten within about 6 and 4%, but one soft polar mode was 30% too low."}, "notes": ["The force constants are from frozen waves at 4 distinct wavevectors, on a superlattice that is at least 11 Å across.", "The LO–TO splitting is from Born charges and ε∞ found by perturbation theory with r²SCAN.", "The optical frequencies at Γ are without the shift of the longitudinal modes.", "The sums over the modes are given whether or not the crystal survives to each temperature, and leave out anharmonicity and thermal expansion.", "An instability between the calculated wavevectors could be missed, as could a weak one to a uniform strain.", "The Debye temperature is that of a Debye spectrum with the same mean frequency, and can lie far from the usual one, which rests on the sound waves.", "The dispersion's lines are in the reciprocal axes of the conventional cell, and run from Γ up to the wave that doubles the primitive cell. A point with * is interpolated, which is least sure for the lowest branches, and can make a real mode imaginary. At ζ = 0 the longitudinal modes have their shift for that direction.", "Wavevectors q are in the reciprocal axes of the conventional cell.", "The vibrations are calculated without spin–orbit coupling, which can shift them with such heavy atoms.", "The remaining notes are on the crystal's structure and ground state.", "The gap in r²SCAN is typically 20 to 30% too narrow, by our tests."], "structure": {"cell": {"a": 5.77, "c": 14.835}, "sites": [["Ca", "3a", 0, 0, 0], ["Ca", "3a", 0, 0, 0.4981], ["Y", "3a", 0, 0, 0.2212], ["Bi", "3a", 0, 0, 0.7152], ["O", "9b", 0.0594, 0.3415, 0.7849], ["O", "9b", 0.0678, 0.7001, 0.2893]], "relaxed_in": "r²SCAN", "starting_structure": "a calculated one from the Alexandria database"}, "values": {"has_imaginary_modes": false, "highest_frequency_cm-1": 650, "optical_frequencies_at_gamma_cm-1": [164, 189, 189, 203, 208, 208, 229, 229, 229, 231, 231, 271, 278, 278, 321, 327, 337, 337, 406, 406, 423, 487, 487, 514, 531, 531, 642], "highest_longitudinal_frequency_at_gamma_cm-1": 649, "frequencies_at_zone_boundary_cm-1": {"q = (0, 1/2, 1)": [84, 93, 117, 122, 127, 165, 174, 181, 196, 214, 226, 228, 245, 267, 282, 287, 307, 322, 335, 367, 382, 391, 417, 459, 496, 512, 518, 529, 627, 639], "q = (1/2, 0, 1/2)": [86, 93, 108, 113, 135, 148, 196, 203, 206, 221, 230, 234, 244, 258, 265, 275, 315, 317, 323, 354, 377, 392, 422, 465, 479, 490, 525, 540, 631, 643], "q = (0, 0, 3/2)": [100, 100, 110, 126, 126, 134, 191, 222, 222, 229, 240, 240, 259, 259, 273, 273, 281, 328, 350, 350, 392, 392, 406, 449, 482, 482, 532, 532, 622, 650]}, "dispersion_cm-1": {"(ζ, 0, 0)": {"ζ = 0": [0, 0, 0, 164, 189, 192, 203, 208, 209, 229, 229, 229, 231, 244, 271, 278, 283, 321, 327, 337, 391, 406, 423, 450, 487, 500, 514, 531, 638, 642], "ζ = 3/4*": [83, 84, 111, 127, 138, 153, 191, 199, 205, 222, 231, 238, 257, 264, 269, 278, 302, 317, 343, 355, 375, 394, 423, 450, 485, 502, 515, 538, 626, 645], "ζ = 3/2": [84, 93, 117, 122, 127, 165, 174, 181, 196, 214, 226, 228, 245, 267, 282, 287, 307, 322, 335, 367, 382, 391, 417, 459, 496, 512, 518, 529, 627, 639]}, "(ζ, ζ, 0)": {"ζ = 0": [0, 0, 0, 164, 189, 192, 203, 208, 209, 229, 229, 229, 231, 244, 271, 278, 283, 321, 327, 337, 391, 406, 423, 450, 487, 500, 514, 531, 638, 642], "ζ = 1/3*": [90, 101, 104, 115, 126, 140, 176, 190, 210, 219, 232, 237, 254, 259, 275, 288, 306, 318, 326, 359, 379, 388, 420, 463, 484, 507, 522, 533, 630, 640], "ζ = 1/2": [84, 93, 117, 122, 127, 165, 174, 181, 196, 214, 226, 228, 245, 267, 282, 287, 307, 322, 335, 367, 382, 391, 417, 459, 496, 512, 518, 529, 627, 639]}, "(0, 0, ζ)": {"ζ = 0": [0, 0, 0, 166, 189, 189, 206, 208, 208, 229, 229, 231, 231, 257, 278, 278, 307, 321, 337, 337, 375, 406, 406, 438, 487, 487, 531, 531, 626, 649], "ζ = 3/4*": [61, 61, 87, 149, 155, 158, 191, 215, 224, 231, 235, 244, 244, 249, 274, 278, 292, 328, 338, 346, 391, 399, 401, 444, 479, 491, 528, 535, 625, 650], "ζ = 3/2": [100, 100, 110, 126, 126, 134, 191, 222, 222, 229, 240, 240, 259, 259, 273, 273, 281, 328, 350, 350, 392, 392, 406, 449, 482, 482, 532, 532, 622, 650]}}, "density_of_states": {"bin_width_cm-1": 40, "percent_of_modes": [0, 2, 9, 8, 7, 14, 10, 9, 7, 7, 4, 4, 8, 5, 0, 4, 3]}, "mean_frequency_cm-1": 310, "mean_frequency_by_element_cm-1": {"Ca": 221, "Y": 194, "Bi": 161, "O": 384}, "debye_temperature_of_the_mean_frequency_K": 595, "widest_gap_cm-1": 82, "branch_groups": [{"branches": 23, "range_cm-1": [0, 425], "kinetic_energy_percent": {"O": 49, "Ca": 26, "Y": 13, "Bi": 12}}, {"branches": 1, "range_cm-1": [438, 465], "kinetic_energy_percent": {"O": 93}}, {"branches": 4, "range_cm-1": [478, 540], "kinetic_energy_percent": {"O": 97}}, {"branches": 2, "range_cm-1": [622, 650], "kinetic_energy_percent": {"O": 95}}], "zero_point_energy_meV_per_atom": 57.6, "vibrational_free_energy_meV_per_atom": {"50 K": 57, "100 K": 56, "200 K": 46, "298 K": 28, "600 K": -64, "1000 K": -244}, "vibrational_entropy_J_per_K_mol_atoms": {"50 K": 1.2, "100 K": 4.9, "200 K": 13.7, "298 K": 21.1, "600 K": 36.7, "1000 K": 49.0}, "isochoric_heat_capacity_J_per_K_mol_atoms": {"50 K": 2.8, "100 K": 8.6, "200 K": 16.7, "298 K": 20.3, "600 K": 23.6, "1000 K": 24.4}, "isochoric_specific_heat_at_298_K_J_per_g_K": 0.428, "mean_on_site_force_constant_N_per_m": {"Ca": 131, "Y": 240, "Bi": 467, "O": 158}, "rms_displacement_along_one_axis_at_298_K_Å": {"Ca": 0.081, "Y": 0.066, "Bi": 0.058, "O": 0.086}, "rms_displacement_along_one_axis_at_0_K_Å": {"Ca": 0.047, "Y": 0.035, "Bi": 0.026, "O": 0.058}, "rms_displacement_by_axis_at_298_K_Å": {"Ca": {"c": 0.088, "perpendicular to c": 0.078}, "Y": {"c": 0.068, "perpendicular to c": 0.065}, "Bi": {"c": 0.061, "perpendicular to c": 0.057}, "O": {"c": 0.091, "perpendicular to c": 0.083}}}, "ground_state": {"method": "r²SCAN", "program": "dft", "energy_above_hull_meV_per_atom": 0, "magnetic_order": "none"}, "notes_on_the_results": {"notes": ["The zone's boundary is listed only where a wave doubles the cell. The softest mode there has 54% of its kinetic energy on Bi, 20% on O, 13% on Y and 13% on Ca. O moves furthest."]}, "run_times": {"this_property": ["r²SCAN single point, 21 runs (10 atoms, 128 k-points): 15 to 21 s each on 4 vCPUs (AMD EPYC), summing to 6.8 min.", "r²SCAN single point, 72 runs (20 atoms, 64 k-points): 9 to 16 s each on 16 vCPUs (AMD EPYC), summing to 14 min.", "r²SCAN DFPT permittivity and Born charges with their ground state (10 atoms, 5×5×5 k-mesh, further k-points of its own for the field's response): 9 s on 16 vCPUs (AMD EPYC).", "phonopy, phonon spectrum and thermal properties from given force constants (10 atoms): 4 s on 4 vCPUs (AMD EPYC).", "phonopy, phonon density of states from given force constants (10 atoms): 3 s on 4 vCPUs (AMD EPYC).", "phonopy, phonon dispersion from given force constants (10 atoms): 2 s on 4 vCPUs (AMD EPYC).", "Together these used 4.2 vCPU-hours."]}}